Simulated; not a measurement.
{"material": "amorphous Al₅₇B₃₅Si₈ oxide", "nominal_atomic_percent": {"Al": 22.44, "B": 13.78, "O": 60.63, "Si": 3.15}, "how_its_cells_were_made": "The learned potential PET-MAD-S 1.6 cooled 6 melts of about 100 atoms (starting temperature 3400 to 3900 K) at 92 to 110 K/ps, with its pressure corrected to DFT's, to 45% of their starting temperature, and then to 300 K in a few ps. VASP, in r²SCAN+rVV10 without spin, then relaxed each glass's atoms and volume at 0 K. Springs kept the hot anions from pairing. So fast a quench leaves more disorder than a real glass has, and the composition may really crystallise or unmix.", "cell": "Number 4 of 6. One cell's values scatter about the glass's.", "atoms_in_the_cell": {"Al": 22, "B": 14, "O": 60, "Si": 3}, "structure": {"method": "A learned potential's quench, last relaxed in r²SCAN+rVV10 by our DFT code.", "cubic_cell_side_angstrom": 10.263, "positions_angstrom": {"Al": [[5.34, 0.61, 9.75], [8.6, 1.0, 2.77], [3.61, 3.72, 8.18], [5.57, 8.85, 2.76], [4.66, 7.69, 7.98], [9.29, 1.98, 7.52], [3.65, 8.72, 0.49], [8.24, 0.42, 10.13], [5.63, 4.66, 6.74], [2.83, 5.47, 5.63], [6.78, 8.24, 0.05], [8.89, 5.58, 3.66], [0.9, 6.47, 1.9], [3.86, 6.88, 3.31], [7.27, 5.93, 8.49], [5.62, 4.57, 3.79], [6.58, 5.9, 1.56], [1.64, 8.58, 8.34], [6.7, 2.57, 8.27], [8.8, 7.35, 5.87], [3.07, 8.69, 5.93], [0.55, 3.49, 1.93]], "B": [[5.45, 0.06, 6.81], [10.1, 4.17, 5.7], [0.28, 9.84, 6.25], [6.11, 7.09, 5.03], [2.68, 4.63, 3.17], [0.56, 1.84, 5.07], [4.97, 1.45, 2.95], [0.41, 0.92, 1.18], [1.65, 1.86, 8.38], [9.51, 8.39, 3.11], [2.9, 0.81, 4.24], [1.02, 4.19, 7.39], [9.05, 7.99, 8.56], [2.58, 0.5, 10.19]], "O": [[5.81, 0.7, 5.66], [8.16, 8.82, 9.21], [10.07, 5.1, 2.45], [0.21, 8.01, 2.22], [6.64, 7.83, 1.79], [7.69, 2.12, 6.68], [8.2, 1.71, 8.93], [2.26, 9.3, 9.82], [4.96, 8.21, 9.66], [3.92, 8.26, 2.12], [7.78, 1.72, 4.09], [0.73, 3.82, 0.25], [2.0, 3.03, 7.64], [3.79, 1.61, 3.58], [4.73, 9.11, 6.78], [3.94, 0.26, 0.47], [9.65, 8.89, 6.1], [7.16, 6.5, 10.13], [5.11, 3.07, 7.64], [1.25, 4.75, 6.01], [5.31, 7.8, 4.15], [0.44, 1.36, 8.41], [5.83, 2.28, 10.0], [0.09, 8.11, 8.71], [5.52, 2.68, 2.46], [1.69, 1.43, 4.52], [2.33, 5.97, 2.86], [9.95, 3.63, 7.1], [9.76, 0.12, 0.62], [7.29, 5.25, 3.17], [1.61, 6.37, 0.33], [3.81, 4.95, 6.92], [1.56, 9.55, 6.75], [6.01, 3.39, 5.14], [10.24, 3.06, 4.79], [1.72, 1.0, 0.93], [9.15, 7.33, 4.02], [2.75, 1.34, 9.02], [8.92, 9.6, 3.19], [5.75, 6.39, 7.74], [2.94, 7.67, 7.61], [3.0, 7.13, 5.02], [3.23, 4.42, 9.7], [5.72, 5.77, 5.23], [8.57, 6.95, 7.72], [5.65, 0.3, 2.79], [7.16, 4.32, 7.88], [2.12, 3.59, 2.62], [7.76, 1.7, 1.35], [10.15, 0.96, 5.98], [4.98, 5.69, 2.46], [3.16, 9.81, 4.6], [9.21, 5.24, 5.35], [6.63, 10.01, 0.26], [10.18, 1.82, 2.22], [3.59, 4.59, 4.23], [1.12, 5.18, 8.34], [5.73, 0.57, 8.04], [6.92, 4.27, 0.88], [7.12, 7.67, 5.63]], "Si": [[6.83, 1.97, 5.32], [6.55, 2.78, 1.14], [1.7, 4.93, 9.85]]}}, "density": {"method": "The volume that VASP's r²SCAN+rVV10 gave after the learned potential's quench.", "known_error": "It was 4% from the measured density (root mean square) in 45 oxide glasses and dense films.", "g_per_cm3": 2.75}, "thermal_conductivity": {"method": "Calculated by the harmonic theory of Allen and Feldman, in r²SCAN+rVV10 without spin, by our plane-wave PAW DFT code. That relaxed the cell's atoms again at its volume, to 0.003 eV/Å, and found its force constants by perturbation theory, at 500 eV and Γ. They were interpolated to 4×4×4 wavevectors, with the long-ranged forces of the Born charges. A mode's diffusivity sums its couplings to the others by the heat flux, and we gave that sum's delta function a Gaussian's standard deviation of 1.7 meV, which is four spacings of the lower half of the modes. The modes have Bose–Einstein statistics, and the structure is frozen at every temperature. Anharmonicity, the long free paths of sound waves, any electrons' heat and a film's interfaces are left out.", "known_error": "It usually reads low, and it failed its check on films. For about 55 bulk oxide glasses at room temperature, it gave a median 0.8 of the measured value, and 0.65 to 1.1 for eight in ten. About a quarter of those were measured as diffusivities, which we multiplied by our own heat capacities. For 19 oxide and nitride films the median was 0.8 too, but that range was 0.5 to 1.6, and it predicted the changes between one laboratory's films no better than assuming none. In–Zn and In–Ga–Zn oxides read 0.45 to 0.75, and no oxide of Hf or Zr could be checked. Other temperatures are nearly unchecked, and the cold values can be much lower still, as Si₃N₄'s was at 100 K.", "at_300_k_w_per_m_k": 1.11, "along_x_y_and_z_at_300_k_w_per_m_k": [0.984, 1.19, 1.14], "by_temperature_w_per_m_k": {"100 K": 0.469, "150 K": 0.701, "200 K": 0.878, "250 K": 1.01, "300 K": 1.11, "400 K": 1.24, "500 K": 1.32, "600 K": 1.37}}, "dielectric_response": {"method": "Perturbation theory in r²SCAN+rVV10 by our DFT code, on a shifted 2×2×2 mesh, with the ions' part from the harmonic modes at Γ. One soft mode can dominate that part in a cell.", "known_error": "These weren't themselves checked against measurements. In 356 oxide cells both constants were a median 2% above those of a method in VASP, whose static constant erred by about 25% against measured oxides. That one was 1.6 to 1.8 times too high for five of nine films with much La or Zr, and only 0.4 to 0.6 of the four highest measured constants, those of Nb₂O₅, SrTa₂O₆, LaLuO₃ and a bismuth borate.", "electronic_dielectric_constant": 2.6, "static_dielectric_constant": 6.49, "mean_born_charges_e": {"Al": 2.8, "B": 2.28, "O": -1.71, "Si": 3.14}}, "run_times": ["r²SCAN+rVV10 relaxation, perturbation theory with a field and Allen–Feldman sums in our DFT code (99 atoms): 321 s on 16 vCPUs (AMD EPYC)."]}